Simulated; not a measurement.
{"formula": "PtZn4", "space_group": "Im-3m", "property": "electric field gradients and quadrupole couplings", "method": {"name": "r²SCAN", "program": "dft", "known_error": "In our tests on 74 crystals, 83 quadrupole couplings of various elements lay typically 10% from the measured ones, and within 25% four times in five, though small ones can be far off."}, "notes": ["The gradients are for atoms at rest. Vzz is the tensor's principal value of largest size. A coupling is the size of eQVzz/h, for the isotope's tabulated quadrupole moment Q (Stone, IAEA, INDC(NDS)-0833, 2021).", "Spin–orbit coupling is left out, which can move the gradients at and beside Pt. In our tests it moved some heavy elements' by next to nothing, and Bi's in Bi₂Se₃ by over half.", "The remaining notes are on the crystal's structure and ground state.", "Another structure of this formula, one from Alexandria in space group I4/m, lies 46 meV per atom below the crystal."], "caution": "The crystal's structure or ground state is in some doubt; see the notes after the results.", "structure": {"cell": {"a": 5.718}, "sites": [["Pt", "2a", 0, 0, 0], ["Zn", "8c", 0.25, 0.25, 0.25]], "relaxed_in": "r²SCAN", "starting_structure": "a calculated one from the Alexandria database"}, "values": {"sites": {"Pt": {"Vzz_1e21_V_per_m2": 0.0}, "Zn": {"Vzz_1e21_V_per_m2": -16.0, "asymmetry": 0.0, "Vzz_axis": "along ⟨111⟩ (towards a neighbouring Pt)", "isotope": "67Zn", "quadrupole_coupling_size_MHz": 47.2, "highest_NQR_line_MHz": 14.2}}}, "ground_state": {"method": "r²SCAN", "program": "dft", "energy_above_hull_meV_per_atom": 70, "magnetic_order": "none"}, "notes_on_the_results": {"notes": ["Among the atoms of Zn, Vzz lies along 4 different directions.", "The remaining notes are on the crystal's structure and ground state.", "The ground state's bands, in r²SCAN, touch or overlap only slightly, and that functional can close a real gap."]}, "run_times": {"this_property": ["r²SCAN single point with electric field gradients, 2 runs (5 atoms): 19 s (13×13×13 k-mesh) and 31 s (17×17×17 k-mesh) on 4 vCPUs (Intel Xeon)."]}}